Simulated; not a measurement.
{"formula": "Ca3V2O8", "space_group": "R-3m", "property": "vacancy", "of": {"defect": "O vacancy", "charge": 0}, "method": {"name": "r²SCAN supercell, relaxed in a fixed cell", "program": "dft", "known_error": "In 25 pure metals the vacancy's energy was 0.3 eV from the measured one on average and up to 1.1 eV off, and O's in twelve oxides 0.8 eV and up to 1.9; no alloy or metallic compound was checked, and of magnetic compounds only two oxides, whose O vacancies were 0.3 and 0.9 eV too high."}, "notes": ["Only the neutral defect was calculated, though in a crystal with a gap a charged one may cost less.", "An element's sites are numbered in the order in which the structure lists them.", "The remaining notes are on the crystal's structure and ground state.", "In our tests on thirteen oxides of pentavalent V, the gap in r²SCAN was from 13% narrower than the measured one to 30% wider, and more often wider."], "values": {"formation_energy_with_its_atom_put_in_its_element_eV": null, "element_as": null, "change_of_net_moment_muB": null}, "structure": {"cell": {"a": 5.523, "c": 18.821}, "sites": [["Ca", "3a", 0, 0, 0], ["Ca", "6c", 0, 0, 0.1962], ["V", "6c", 0, 0, 0.4038], ["O", "6c", 0, 0, 0.3145], ["O", "18h", 0.1642, 0.8358, 0.1005]], "relaxed_in": "r²SCAN", "starting_structure": "a calculated one from the Materials Project"}, "ground_state": {"method": "r²SCAN", "program": "dft", "energy_above_hull_meV_per_atom": 2, "magnetic_order": "none"}, "notes_on_the_results": {"notes": ["Its energy isn't settled. The crystal itself has a lower form, into which the defect lets it relax. With the atom put back, the supercell of 78 atoms relaxes to 13 meV per atom under the crystal, or 1.00 eV in all. There O has moved furthest, by 0.47 Å, and to within 0.1 Å the space group is P1. In a supercell of 78 atoms that repeats every 10.5 Å, the calculation gave 4.96 eV for the vacancy on O1, against O₂ molecules. The vacancy is set against the supercell relaxed without it, which lies 1.00 eV under the undistorted crystal. A lone vacancy's energy in this crystal may be very different, so nothing here counts as a value. A learned potential (PET-OMat) finds the crystal itself ready to distort, as DFT does, so DFT started from the undistorted crystal. Other minima weren't looked for, and one may be lower."]}, "run_times": {"this_property": ["The learned potential PET-OMat, relaxations of a supercell with a vacancy (77 atoms, 2 defect positions): 2.8 min on 16 vCPUs (AMD EPYC).", "r²SCAN relaxation in a fixed cell, 4 runs (8 k-points): from 32 s (78 atoms, 6 steps) to 99 s (77 atoms, spin-polarised, 6 steps) on 16 vCPUs (AMD EPYC), summing to 3.8 min.", "r²SCAN single point, 6 runs: from 38 s (78 atoms, 18 k-points) to 2.2 min (77 atoms, 18 k-points, spin-polarised) on 16 vCPUs (AMD EPYC), summing to 7.8 min.", "r²SCAN single point, 2 runs (13 atoms): 6 s (48 k-points) and 9 s (108 k-points) on 4 vCPUs (AMD EPYC).", "Together these used 3.9 vCPU-hours.", "Its runs, timed or not, include those on the perfect crystal, but not any shared ones behind its element's energy."]}}